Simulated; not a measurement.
{"material": "amorphous SiO₂/largely crystalline HfO₂ with an oxide layer of 75% Sr and 25% B", "family": "dipole layers between amorphous silica and largely crystalline hafnia", "design": {"dopant": "B", "codopant": "Sr", "share": 75}, "added_cations_1e14_per_cm2": {"B": 1.81, "Sr": 5.44}, "method": "Learned potentials made this structure. NEP89 quenched the two films, and PET-MAD relaxed them, and then, with every mass set to 25 u, melted the middle of the stack at 5000 K, held it at 3200 K for 4.5 ps, cooled it to 1400 K in 9 ps and then to 100 K, and relaxed it. r²SCAN at 500 eV (PAW, Γ point, dipole correction) then relaxed it for up to 12 steps, towards 0.12 eV/Å. Atoms tagged 0 stayed where the potentials put them, and those tagged 2 moved as one body. The undoped stacks' and crystalline oxides' values were calculated beforehand in the DFT code, with the same PAW files. A threshold shift is the vacuum step of a blank, which is the same stack with a layer of HfO₂, less this stack's.", "check_against_measurements": "This method missed its check: for six elements, differences between mean shifts were 0.32 V off, where 0.25 was allowed and predicting no change gives 0.44. That supports a large change's direction, and not its size. The other quantities are unchecked. No measured shift was compared for B. Measured with Sr alone, in other stacks: the most negative of five caps of unknown dose (Kirsch et al., Applied Physics Letters, 2008), whose shifts were 0.25 to 0.6 V in size (Sivasubramani et al., VLSI Symposium 2007).", "limits": "There is no silicon channel, gate metal or fixed charge, and the layer was put at the interface by hand. The potentials have no explicit long-range electrostatics. PET-MAD's energies favour large dipoles more than r²SCAN's do, so it probably exaggerates differences between layers. The slab's free faces can set its gap. The melt's height is fixed by an assumed volume for each oxide, which the added thickness mostly repeats.", "note": "This is one small glass. Its step scatters from glass to glass by 0.6 to 1.2 V, depending on the layer, so only the mean of many is a prediction. A state's shares are as the DFT code divides it among the atoms, and another division would give other shares.", "zero_of_the_shifts": "The blank only adds HfO₂ to HfO₂, which should shift nothing, yet its vacuum step lies 0.26 ± 0.05 V from that of the stack with no layer, for an unknown cause. So the zero of these shifts is unsure by about that much, and those from the blank were mostly more negative than the measured ones.", "threshold_shift_of_all_cells_V": {"mean": -0.932, "standard_error": 0.089, "cells": 127, "mean_from_the_stack_with_no_layer": -0.661}, "r2SCAN": {"vacuum_step_hafnia_less_silica_eV": -1.083, "slab_gap_eV": 4.073, "highest_filled_state_shares": {"O": 0.93, "Si": 0.05, "Hf": 0.0, "Sr": 0.02, "B": 0.0}, "lowest_empty_state_shares": {"O": 0.45, "Si": 0.0, "Hf": 0.52, "Sr": 0.02, "B": 0.0}, "threshold_shift_V": -0.845, "largest_force_left_eV_per_angstrom": 0.074, "dopants": {"B": {"effective_coordination_number": 2.98, "oxygen_bond_angstrom": 1.38, "share_of_its_oxygens_on_Si": 0.5, "share_of_its_oxygens_on_Hf": 0.33}, "Sr": {"effective_coordination_number": 5.07, "oxygen_bond_angstrom": 2.513, "share_of_its_oxygens_on_Si": 0.52, "share_of_its_oxygens_on_Hf": 0.52}}, "Si_O_Si_bridges": 41, "oxygens_on_one_Si": 14, "O_O_bonds": 0}, "structure_from_the_learned_potentials": {"cell_angstrom": [10.5, 10.5, 29.0], "elements": "O O O O Si O O Si Si Si O O Si O O O O Si Si O O O O O Si Si O Si O O O O O Si Si Si O Si Si Si Si O O O O O O Si O O O O O O O O O O Si Si Si O O Si O O Si O O O Si O O O O O Hf O O Hf O O O O Hf O O O O O O O Hf O Hf O Hf O O Hf O O Hf Hf Hf Hf O Hf Hf O O Hf O O Hf O O O O O O Hf Hf O Hf O O O O O Hf Hf Hf O O Hf O Hf O O Hf O O O Sr Sr Sr O B O B O O O O O O Sr O Sr Sr", "tags": "10110100000110001001000101100101011111111000110110010101111011101001000121111222212212211111221112221112111221121212212121112112121222221221122211111111111111111", "positions_angstrom": [[2.426, 6.78, 10.366], [8.428, 9.501, 7.392], [1.288, 2.413, 9.532], [1.304, 5.638, 13.166], [6.46, 1.243, 5.916], [7.886, 6.256, 13.817], [7.334, 5.438, 5.633], [0.918, 10.482, 6.43], [5.293, 10.36, 8.161], [8.407, 6.592, 6.091], [3.147, 2.494, 5.999], [7.203, 3.685, 14.181], [5.272, 10.26, 12.5], [2.041, 4.934, 5.969], [6.105, 4.55, 7.882], [6.341, 0.931, 7.508], [5.275, 0.107, 9.729], [0.314, 2.493, 8.243], [7.405, 8.448, 8.088], [1.864, 9.917, 9.97], [0.814, 1.424, 7.152], [8.409, 8.034, 5.261], [5.873, 8.886, 7.699], [4.903, 5.178, 10.111], [0.693, 5.272, 6.837], [6.172, 2.969, 15.312], [5.438, 1.312, 11.955], [3.574, 0.929, 6.044], [9.287, 2.164, 8.636], [5.256, 2.709, 9.654], [3.861, 0.274, 7.52], [10.476, 4.134, 16.661], [2.281, 0.068, 5.532], [0.528, 9.358, 9.2], [2.316, 10.109, 11.498], [0.329, 4.909, 12.134], [4.634, 5.354, 12.7], [1.04, 6.548, 9.683], [9.052, 1.202, 9.934], [7.856, 4.798, 13.174], [1.05, 9.005, 14.038], [7.872, 6.982, 7.583], [10.147, 10.115, 5.481], [5.003, 0.852, 5.246], [5.202, 10.203, 14.099], [0.093, 7.897, 9.653], [0.218, 3.897, 7.502], [5.91, 1.454, 10.402], [2.094, 1.205, 11.801], [9.927, 5.966, 6.066], [1.153, 6.205, 8.064], [5.96, 7.189, 11.269], [7.592, 0.254, 5.255], [0.898, 0.005, 14.564], [3.555, 4.084, 8.009], [7.518, 1.332, 10.35], [9.415, 4.367, 12.821], [7.04, 4.79, 11.754], [0.986, 2.164, 11.09], [6.264, 4.364, 6.251], [5.644, 5.593, 11.49], [9.752, 10.296, 9.591], [0.117, 5.502, 10.632], [4.898, 4.13, 8.923], [9.933, 1.684, 11.262], [6.743, 2.852, 5.801], [3.355, 4.049, 6.384], [1.179, 3.495, 11.938], [0.94, 9.397, 7.634], [4.732, 4.597, 5.695], [8.635, 9.6, 5.783], [7.334, 8.483, 9.74], [4.563, 9.575, 21.939], [2.835, 9.701, 17.713], [0.398, 6.454, 18.55], [2.246, 8.142, 14.746], [9.673, 4.546, 18.48], [7.332, 0.828, 23.698], [2.034, 9.573, 21.733], [0.792, 2.575, 23.321], [7.332, 7.831, 23.71], [4.734, 2.449, 14.813], [7.332, 4.324, 23.705], [4.888, 4.329, 23.747], [7.242, 2.635, 19.691], [4.888, 7.823, 23.75], [4.567, 2.577, 21.934], [8.216, 9.948, 14.617], [8.462, 0.835, 20.041], [5.809, 4.01, 16.545], [8.476, 4.415, 20.183], [8.478, 7.735, 20.095], [6.037, 2.576, 23.327], [9.81, 9.574, 21.942], [2.108, 5.954, 19.535], [0.813, 1.158, 19.368], [4.485, 4.169, 18.013], [4.89, 0.828, 23.75], [7.283, 6.084, 21.75], [6.035, 9.575, 23.331], [5.957, 7.852, 19.211], [2.827, 7.816, 19.955], [6.512, 10.224, 15.64], [0.787, 6.076, 23.323], [2.219, 2.53, 19.64], [2.079, 9.731, 19.451], [3.224, 2.672, 17.888], [3.449, 7.825, 22.218], [6.031, 6.076, 23.331], [0.197, 9.368, 18.711], [8.703, 2.692, 18.274], [8.696, 7.827, 22.232], [8.277, 9.752, 17.913], [7.282, 9.577, 21.746], [7.033, 6.234, 19.694], [4.566, 6.077, 21.931], [10.144, 4.329, 23.752], [0.868, 4.127, 19.48], [2.085, 7.829, 23.697], [5.675, 10.047, 17.469], [9.812, 6.079, 21.938], [9.425, 7.895, 18.288], [6.679, 9.861, 19.199], [3.226, 0.81, 20.146], [3.452, 4.327, 22.215], [8.259, 6.014, 18.144], [6.021, 4.377, 19.326], [2.038, 2.578, 21.733], [3.366, 4.327, 20.054], [2.085, 4.322, 23.69], [9.672, 0.796, 18.338], [3.454, 0.826, 22.216], [8.7, 4.328, 22.23], [10.145, 0.827, 23.75], [9.814, 2.579, 21.938], [0.79, 9.573, 23.322], [6.566, 8.198, 15.698], [8.702, 0.827, 22.227], [2.085, 0.823, 23.686], [9.462, 7.527, 16.357], [8.361, 7.926, 14.783], [2.036, 6.082, 21.737], [10.143, 7.824, 23.754], [7.287, 2.581, 21.744], [3.207, 3.528, 13.395], [2.745, 0.907, 15.974], [4.405, 7.988, 17.149], [3.324, 5.792, 17.844], [0.56, 2.96, 16.194], [10.23, 8.069, 13.953], [6.598, 8.338, 10.9], [7.116, 1.708, 15.768], [0.107, 1.716, 16.693], [1.456, 2.992, 15.185], [3.844, 9.703, 11.891], [5.956, 1.208, 19.463], [1.429, 9.138, 12.402], [3.136, 7.212, 12.509], [6.475, 9.382, 11.818], [9.469, 1.449, 14.314], [0.851, 6.215, 15.463]]}, "structure_after_r2SCAN": {"cell_angstrom": [10.5, 10.5, 29.0], "elements": "O O O O Si O O Si Si Si O O Si O O O O Si Si O O O O O Si Si O Si O O O O O Si Si Si O Si Si Si Si O O O O O O Si O O O O O O O O O O Si Si Si O O Si O O Si O O O Si O O O O O Hf O O Hf O O O O Hf O O O O O O O Hf O Hf O Hf O O Hf O O Hf Hf Hf Hf O Hf Hf O O Hf O O Hf O O O O O O Hf Hf O Hf O O O O O Hf Hf Hf O O Hf O Hf O O Hf O O O Sr Sr Sr O B O B O O O O O O Sr O Sr Sr", "tags": "10110100000110001001000101100101011111111000110110010101111011101001000121111222212212211111221112221112111221121212212121112112121222221221122211111111111111111", "positions_angstrom": [[2.47, 6.786, 10.34], [8.428, 9.501, 7.392], [1.282, 2.52, 9.534], [1.296, 5.828, 13.123], [6.46, 1.243, 5.916], [7.906, 6.609, 13.691], [7.334, 5.438, 5.633], [0.918, 10.482, 6.43], [5.293, 10.36, 8.161], [8.407, 6.592, 6.091], [3.147, 2.494, 5.999], [7.14, 4.069, 14.164], [5.324, 10.358, 12.503], [2.041, 4.934, 5.969], [6.105, 4.55, 7.882], [6.341, 0.931, 7.508], [5.292, 0.12, 9.728], [0.314, 2.493, 8.243], [7.405, 8.448, 8.088], [1.942, 10.009, 9.92], [0.814, 1.424, 7.152], [8.409, 8.034, 5.261], [5.873, 8.886, 7.699], [4.871, 5.162, 10.12], [0.693, 5.272, 6.837], [6.16, 3.29, 15.274], [5.518, 1.39, 11.935], [3.574, 0.929, 6.044], [9.287, 2.164, 8.636], [5.271, 2.707, 9.622], [3.861, 0.274, 7.52], [10.487, 4.549, 16.612], [2.281, 0.068, 5.532], [0.59, 9.401, 9.212], [2.392, 10.282, 11.439], [0.311, 5.054, 12.136], [4.634, 5.547, 12.687], [1.074, 6.575, 9.669], [9.083, 1.215, 9.939], [7.838, 5.116, 13.135], [1.126, 9.32, 13.998], [7.872, 6.982, 7.583], [10.147, 10.115, 5.481], [5.003, 0.852, 5.246], [5.234, 10.369, 14.094], [0.167, 7.946, 9.68], [0.218, 3.897, 7.502], [5.945, 1.471, 10.372], [2.182, 1.379, 11.725], [9.927, 5.966, 6.066], [1.153, 6.205, 8.064], [5.792, 7.342, 11.114], [7.592, 0.254, 5.255], [1.0, 0.337, 14.482], [3.555, 4.084, 8.009], [7.546, 1.316, 10.33], [9.384, 4.595, 12.838], [7.054, 5.061, 11.7], [0.989, 2.289, 11.094], [6.264, 4.364, 6.251], [5.603, 5.746, 11.438], [9.81, 10.325, 9.614], [0.128, 5.55, 10.602], [4.898, 4.13, 8.923], [9.955, 1.747, 11.262], [6.743, 2.852, 5.801], [3.355, 4.049, 6.384], [1.103, 3.593, 11.999], [0.94, 9.397, 7.634], [4.732, 4.597, 5.695], [8.635, 9.6, 5.783], [7.365, 8.551, 9.74], [4.485, 10.088, 21.828], [2.771, 10.14, 17.64], [0.345, 6.954, 18.46], [2.314, 8.444, 14.706], [9.625, 5.038, 18.388], [7.254, 1.342, 23.588], [1.956, 10.086, 21.622], [0.714, 3.088, 23.21], [7.254, 8.344, 23.6], [4.766, 2.676, 14.745], [7.254, 4.837, 23.594], [4.811, 4.842, 23.637], [7.175, 3.136, 19.574], [4.81, 8.336, 23.639], [4.489, 3.09, 21.823], [8.245, 10.299, 14.498], [8.389, 1.32, 19.925], [5.707, 4.33, 16.474], [8.415, 4.921, 20.074], [8.407, 8.252, 19.973], [5.959, 3.089, 23.217], [9.732, 10.088, 21.831], [2.051, 6.462, 19.424], [0.735, 1.663, 19.248], [4.4, 4.643, 17.94], [4.812, 1.341, 23.639], [7.205, 6.597, 21.639], [5.958, 10.088, 23.22], [5.886, 8.336, 19.106], [2.754, 8.316, 19.865], [6.575, 10.583, 15.607], [0.709, 6.589, 23.213], [2.132, 3.027, 19.54], [1.991, 10.228, 19.359], [3.138, 3.158, 17.792], [3.371, 8.338, 22.108], [5.953, 6.589, 23.22], [0.116, 9.87, 18.602], [8.655, 3.192, 18.184], [8.618, 8.34, 22.121], [8.204, 10.237, 17.753], [7.204, 10.09, 21.635], [6.976, 6.735, 19.583], [4.488, 6.59, 21.82], [10.066, 4.842, 23.641], [0.802, 4.646, 19.42], [2.007, 8.342, 23.586], [5.603, 10.493, 17.372], [9.734, 6.592, 21.827], [9.364, 8.38, 18.156], [6.623, 10.346, 19.092], [3.145, 1.315, 20.036], [3.374, 4.84, 22.105], [8.209, 6.503, 18.042], [5.964, 4.877, 19.218], [1.961, 3.091, 21.622], [3.312, 4.825, 19.938], [2.007, 4.836, 23.579], [9.595, 1.278, 18.226], [3.376, 1.339, 22.105], [8.622, 4.841, 22.12], [10.067, 1.34, 23.64], [9.736, 3.092, 21.827], [0.712, 10.086, 23.212], [6.671, 8.563, 15.713], [8.624, 1.34, 22.117], [2.007, 1.336, 23.576], [9.484, 7.903, 16.259], [8.395, 8.285, 14.678], [1.958, 6.595, 21.626], [10.065, 8.337, 23.644], [7.209, 3.094, 21.633], [3.202, 3.757, 13.345], [2.79, 1.336, 15.952], [4.342, 8.444, 17.0], [3.247, 6.264, 17.709], [0.535, 3.375, 16.113], [10.295, 8.402, 13.919], [6.572, 8.433, 10.864], [7.165, 2.076, 15.725], [0.03, 2.138, 16.563], [1.466, 3.396, 15.137], [3.896, 9.838, 11.868], [5.901, 1.703, 19.325], [1.47, 9.367, 12.355], [3.122, 7.39, 12.463], [6.512, 9.429, 11.847], [9.536, 1.768, 14.214], [0.892, 6.562, 15.429]]}, "run_times": ["melt and quench of 2 cells with the learned potential PET-MAD, 64 runs (161 atoms): 2,542 to 6,473 s each on 4 vCPUs (AMD EPYC, Intel Xeon).", "r²SCAN relaxation, 127 runs (161 atoms): 115 to 875 s each on 16 vCPUs (AMD EPYC, Intel Xeon).", "HSE06 single point, 4 runs (161 atoms): 391 to 465 s each on 16 vCPUs (AMD EPYC)."]}